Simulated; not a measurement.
{"step": "CCHCC* → CHC* + C2*", "face": "Mo(110)", "about": "Part of a network of reactions for the thermal atomic layer deposition of Mo on itself. The slab was cut from the crystal at rev-vdW-DF2's lattice (a = 3.149 Å), and is 6.7 Å thick, with its lowest 50% of atoms held. In rev-vdW-DF2's tests of this slab with Cl, CO and an adatom, a finer k-mesh than the energies' moved an energy of adsorption by up to 0.03 eV (1.5%), a wider cell (where the site was the same) by 0.02 eV (0.8%), and more held layers by 0.02 eV (0.9%), where the percentages are of those energies' mean size. ", "method": "Plane-wave PAW DFT in our DFT code. rev-vdW-DF2 made the structures and vibrations, from starts that learned potentials proposed, and r²SCAN+rVV10, optB88-vdW and RPBE are single points on those structures. optB88-vdW is close kin to rev-vdW-DF2, so their agreement shows little, and RPBE has no dispersion, so it binds large fragments too weakly. A star marks what is adsorbed. Each fragment is alone in its cell on a clean face, where a film that grows is crowded and rough. Energies are electronic, with no zero-point energy unless they say so. The slab is Mo64, with its lowest 32 atoms held, in a cell of 1.12 nm² by 22.5 Å, with a dipole correction. Its k-mesh is 2×2 shifted for structures and 3×3 for energies, which are extrapolated from a Gaussian smearing of 0.2 eV. Each energy had a search for lower electronic states. rev-vdW-DF2's also tested for a magnet, and the other methods have spin only where it found one. Wavenumbers are with the slab held still, so by the reduced mass the stretch of a bond to one of its atoms is too low, by up to about half where that atom is much the lighter. Reactants and products are each at their lowest found, and apart, from runs that aren't among those timed here. Atoms count as bonded within 1.22 times the sum of their covalent radii plus 0.1 Å, and hollows of different stacking aren't told apart.", "search": "The learned potential PET-MAD began 18 scans and 40 guesses with the bonds half made, and refined the lowest, which it also tried at 24 other places. Another learned potential climbed from 32 copies of the lowest tops. DFT tried 1 of the lowest paths, and a lower one may exist. Moves between sites and conformers are taken to be faster than the step. One calculator jumped between all these structures, which is the likely cause of any warning on its trajectory's energy.", "known_errors": ["Against 15 barriers of small molecules on Ru, Rh, Ir and NiAl, derived from measurements (three are those of functionals that match molecular beams, one of them RPBE), the mean absolute error was 0.41 eV (46% of the mean size) in rev-vdW-DF2, 0.50 (55%) in r²SCAN+rVV10, 0.35 (39%) in optB88-vdW and 0.16 (18%) in RPBE. On average rev-vdW-DF2 put the 7 from the gas 0.56 eV (77%) too low, the 5 splittings on the surface 0.29 eV (31%) too low and the 3 recombinations 0.28 eV (22%) too high. In rev-vdW-DF2, 29 differences between them of over 0.2 eV (0.87 on average) were 58% off, and 86% had the right sign. So rev-vdW-DF2 missed our pass mark (0.2 eV and 25%, with differences under 50% off and 85% right in sign). RPBE met it. Trends between faces are barely tested. No measured case had a halogen, a precursor or a large ligand, or was on Mo or a silicide.", "A random 162 steps were searched again on PET-MAD alone, about three times as hard and from another seed. In rev-vdW-DF2 its top was over 0.1 eV lower (about 14% of a typical barrier) in 24, and that much higher in 11. Only 10 of the lower ones were converged saddles that lead to the products, and those were at most 0.5 eV lower.", "As a test of the program alone, VASP made r²SCAN+rVV10 single points on the same structures for 1099 steps of smaller fragments without spin. Its barriers differed from our DFT code's by a mean 0.004 eV (0.6% of their mean size), and by at most 0.03."], "outcome": "The top is a saddle that was converged on DFT's forces, with a negative curvature along its mode. DFT relaxations from its two sides gave the structures before and after it. Those could stop at 0.05 eV/Å, so either may be a shelf and no true minimum.", "top_above_the_reactants_eV": {"rev-vdW-DF2": 0.3, "r²SCAN+rVV10": 0.23, "optB88-vdW": 0.34, "RPBE": 0.37, "range": "0.14 eV, 45% of their mean size (0.11 eV without RPBE)"}, "reaction_energy_eV": {"rev-vdW-DF2": -1.02, "r²SCAN+rVV10": -1.19, "optB88-vdW": -1.03, "RPBE": -1.01, "range": "0.18 eV, 17% of their mean size (0.17 eV without RPBE)", "signs": "agree"}, "rates": {"about": "By transition-state theory, at kT/h over the highest in free energy of the top and the two sides, with no tunnelling, diffusion or count of equivalent paths. Where two fragments meet, a constant is per site, and is to be multiplied by both coverages. The adsorbate's atoms vibrate harmonically on a rigid slab, with imaginary modes and those under 50 cm⁻¹ raised to that, which understates the entropy of what is loosely bound.", "°C": [200, 300, 400], "forward": {"rev-vdW-DF2_zero_point_change_to_the_top_eV": -0.04, "rev-vdW-DF2_prefactor_over_the_top_at_300_°C_per_s": "5.2e+12", "log10_rate_constant_per_s": {"rev-vdW-DF2": [10.0, 10.5, 10.9], "r²SCAN+rVV10": [10.7, 11.1, 11.3], "optB88-vdW": [9.6, 10.1, 10.6], "RPBE": [9.2, 9.8, 10.3], "range": [1.5, 1.3, 1.0], "range_without_RPBE": [1.1, 1.0, 0.7]}}, "backward": {"rev-vdW-DF2_zero_point_change_to_the_top_eV": -0.02, "rev-vdW-DF2_prefactor_over_the_top_at_300_°C_per_s": "7.5e+12", "log10_rate_constant_per_s": {"rev-vdW-DF2": [-1.0, 1.4, 3.1], "r²SCAN+rVV10": [-2.2, 0.5, 2.4], "optB88-vdW": [-1.6, 1.0, 2.8], "RPBE": [-1.7, 0.9, 2.7], "range": [1.2, 0.9, 0.7], "range_without_RPBE": [1.2, 0.9, 0.7]}}}, "in_rev-vdW-DF2": {"apart": {"CCHCC*": "C to 3 Mo (×3); C to 1 Mo", "CHC*": "C to 3 Mo (×2)", "C2*": "C to 3 Mo (×2)"}, "along_the_path": {"before": {"eV_against_the_top_on_the_structures_mesh": -0.23, "parting_C2–C3_Å": 1.48, "bonded": "C to 3 Mo (×4)"}, "top": {"eV_against_the_top_on_the_structures_mesh": 0.0, "parting_C2–C3_Å": 1.83, "bonded": "C to 3 Mo (×4)"}, "after": {"eV_against_the_top_on_the_structures_mesh": -0.26, "parting_C2–C3_Å": 2.43, "bonded": "C to 3 Mo (×4)"}}, "at_the_top": {"bonds_to_the_slab_Å": {"C1–Mo(s)": [2.05, 2.21, 2.22], "C2–Mo(s)": [2.12, 2.22, 2.28], "C3–Mo(s)": [2.31, 2.38, 2.41], "C5–Mo(s)": [2.04, 2.12, 2.15]}, "own_bonds_Å": {"C1–C2": 1.36, "C2–C3": 1.83, "C3–H4": 1.1, "C3–C5": 1.43}, "bader_charge_e": -2.39, "bader_charges_e": {"C1": -0.71, "C2": -0.6, "C3": -0.35, "H4": 0.1, "C5": -0.83}, "work_function_eV": {"clean": 4.84, "with_it": 4.78}, "d_band_centre_of_the_bonded_atoms_when_clean_eV": -0.21, "largest_move_of_a_slab_atom_Å": 0.2, "wavenumbers_cm-1": "280i 316 337 399 415 439 461 491 525 572 807 1043 1147 1326 3008", "structure_Å": "C1 0.00 0.00 1.38; C2 -1.11 0.78 1.44; C3 -0.97 2.59 1.72; H4 -0.64 2.53 2.76; C5 -2.05 3.43 1.33; Mo(s) -1.51 -0.89 0.03; Mo(s) 1.32 -0.92 0.11; Mo(s) 0.45 1.75 0.09; Mo(s) -2.52 1.70 0.15; Mo(s) -0.57 4.28 0.05; Mo(s) -3.40 4.34 0.11"}}, "run_times": ["a search for a fragment's poses with the learned potential PET-MAD (69 atoms): 102 s on 16 vCPUs (AMD EPYC).", "a search for a step's saddles with the learned potential PET-MAD (69 atoms): 364 s on 16 vCPUs (AMD EPYC).", "rev-vdW-DF2 search for a saddle and its ends in our DFT code, with the learned potential PET-MAD choosing the steps (69 atoms): 294 s on 16 vCPUs (AMD EPYC).", "rev-vdW-DF2 relaxation of a slab in our DFT code (64 atoms): 29 s on 16 vCPUs (AMD EPYC).", "rev-vdW-DF2 single point on a slab in our DFT code, with a search for lower electronic states, 3 runs (64 to 69 atoms): 19 to 294 s each on 16 vCPUs (AMD EPYC).", "r²SCAN+rVV10 single point on a slab in our DFT code, with a search for lower electronic states, 2 runs (64 to 69 atoms): 114 to 123 s each on 16 vCPUs (AMD EPYC).", "optB88-vdW single point on a slab in our DFT code, with a search for lower electronic states, 2 runs (64 to 69 atoms): 37 to 50 s each on 16 vCPUs (AMD EPYC).", "RPBE single point on a slab in our DFT code, with a search for lower electronic states, 2 runs (64 to 69 atoms): 32 to 34 s each on 16 vCPUs (AMD EPYC).", "searches for saddles and their ends with a learned potential, and not DFT (69 atoms): 16 s on one shared H100.", "rev-vdW-DF2 force constants of an adsorbate by finite differences in our DFT code (69 atoms): 360 s on 16 vCPUs (AMD EPYC)."]}